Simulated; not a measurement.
{"formula": "Sc12Pt6In", "space_group": "Im-3", "property": "relaxed structure and formation energy", "method": {"name": "r²SCAN", "program": "our DFT code", "known_error": "On alloys and other crystals with few anions or none in our tests, it missed measured formation enthalpies by 0.05 eV per atom and volumes by 1.5% on average. Its competing phases and elements may have used any of our builds. Put on one zero, their energies agreed within 0.13 meV per atom in nine of ten, but about one magnetic run in fifty ended in another state."}, "notes": ["A learned potential took the relaxation's first steps, and DFT finished it. No distortion of lower symmetry was looked for, except any that an order of spins or orbitals brings, so the crystal may be unstable against one.", "The values with spin–orbit coupling rest on a further run, with no atom moved and the spins started along c. All the others leave it out. In our tests on six compounds, our DFT code and VASP differed by 0.01 eV per atom on average in the coupling's effect on the formation energy.", "The hull is built from a list of measured and predicted phases of these elements, in the same method. Most of those were relaxed by a learned potential and then loosely by DFT, which in a few left the potential's cell as it was.", "In our tests the cohesive energies of 22 transition metals missed by 0.4 eV per atom on average, and a compound carries its elements' errors in proportion.", "The states at the Fermi level are averaged over about 0.1 eV.", "The formation energy is relative to hcp Sc (ferromagnetic in r²SCAN, unlike the real metal; the moments lower that metal by about 40 meV per Sc atom), fcc Pt and tetragonal In.", "Our list of phases has no other structure of this formula, so none was compared."], "caution": "Some of these results are doubtful; see the notes after them.", "values": {"formation_energy_eV_per_atom": -0.893, "energy_above_hull_meV_per_atom": 139, "cohesive_energy_eV_per_atom": 5.36, "band_gap_eV": 0.0, "states_at_fermi_level_per_eV_per_atom": 0.74, "unenhanced_sommerfeld_coefficient_mJ_per_K2_per_mol_of_atoms": 1.75, "density_g_per_cm3": 7.5, "volume_Å3_per_atom": 21.25, "magnetic_order": "ferromagnetic", "kind_of_order_is_decided_in_this_method": false, "net_moment_μB_per_formula_unit": 1.37, "formation_energy_with_spin_orbit_eV_per_atom": -0.882, "band_gap_with_spin_orbit_eV": 0.0, "states_at_fermi_level_with_spin_orbit_per_eV_per_atom": 0.67, "dimensions_of_bonding": 3, "is_polar": false, "nearest_neighbours_Å": {"Sc–Pt": 2.52, "Sc–In": 3.21}, "neighbours": {"Sc": "4 Pt (1 at 2.52, 2 at 2.89 and 1 at 3.28 Å), 1 In at 3.21 Å and 9 Sc (1 at 3.36, 4 at 3.38 and 4 at 3.55 Å)", "Pt": "8 Sc (2 at 2.52, 4 at 2.89 and 2 at 3.28 Å) and 1 Pt at 2.70 Å", "In": "12 Sc at 3.21 Å [icosahedron]"}, "lowest_mixture_of_other_formulas": [{"formula": "Sc2Pt", "space_group": "Pnma", "share_of_atoms": 0.772, "formation_energy_eV_per_atom": -1.047, "structure_is_from": "the Materials Project"}, {"formula": "Sc11Pt4In9", "space_group": "Cmmm", "share_of_atoms": 0.14, "formation_energy_eV_per_atom": -0.869, "structure_is_from": "Alexandria"}, {"formula": "Sc3Pt2", "space_group": "P-3m1", "share_of_atoms": 0.088, "formation_energy_eV_per_atom": -1.157, "structure_is_from": "OQMD"}], "energy_above_that_mixture_meV_per_atom": 139}, "structure": {"cell": {"a": 9.312}, "sites": [["Sc", "24g", 0, 0.1802, 0.2935], ["Pt", "12e", 0.1452, 0, 0.5], ["In", "2a", 0, 0, 0]], "relaxed_in": "r²SCAN", "before_relaxation": {"source": "a guess, made by putting other elements into a known structure and scaling its cell", "space_group": "Im-3", "cell": {"a": 9.286}, "sites": [["Sc", "24g", 0, 0.1884, 0.2972], ["Pt", "12e", 0.1305, 0, 0.5], ["In", "2a", 0, 0, 0]]}}, "notes_on_the_results": {"notes": ["The magnetic order is undecided, since the lowest states are too close to rank with confidence. DFT often gives a metal weak moments that the real one lacks, so this one's may not be real."]}, "run_times": {"relaxation_and_ground_state": ["The learned potential PET-MAD, first guess at the structure, which DFT may not use (19 atoms): 15 s on 4 vCPUs (AMD EPYC).", "Our DFT code, r²SCAN single point, 5 runs (19 atoms): from 17 s (5×5×5 k-mesh, light settings) to 51 s (108 k-points, spin-polarised, light settings) on 4 vCPUs (Intel Xeon), summing to 2.9 min.", "Our DFT code, r²SCAN single point, 8 runs (spin-polarised): from 10 s to 88 s (both of those: 19 atoms, 5×5×5 k-mesh, light settings) on 16 vCPUs, summing to 6.0 min.", "Our DFT code, r²SCAN relaxation, 2 runs (19 atoms, 5×5×5 k-mesh): 19 s (4 steps) and 37 s (spin-polarised, 5 steps) on 16 vCPUs (Intel Xeon).", "Our DFT code, r²SCAN single point with band energies (19 atoms, 6×6×6 k-mesh, bands at 35 k-points, spin-polarised): 1.9 min on 16 vCPUs (Intel Xeon).", "Our DFT code, r²SCAN single point with density of states (19 atoms, 4×4×4 k-mesh, 8×8×8 k-mesh for the density of states, spin-polarised): 52 s on 16 vCPUs (Intel Xeon).", "Our DFT code, r²SCAN+SOC single point with density of states (19 atoms, 4×4×4 k-mesh, 8×8×8 k-mesh for the density of states): 3.4 min on 16 vCPUs (Intel Xeon).", "Together these used 3.7 vCPU-hours."]}}